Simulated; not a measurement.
{"formula": "MgHg3Te4", "space_group": "P-43m", "property": "point defect", "of": {"defect": "Te vacancy"}, "method": {"name": "HSE06 supercell at one k-point, with the atoms held where r²SCAN+rVV10 left them after a search in PBEsol, and corrected for its size", "program": "VASP 6.6.1, with our DFT code for the band gap and the permittivities, and pydefect 0.10.1 for the correction", "known_error": "Seven anion vacancies' levels were 0.5 eV from measured ones on average."}, "notes": ["Only the nearest neighbours are listed, so longer bonds may be left out.", "The remaining notes are on the crystal's structure and ground state.", "The ground state's two gaps alone don't show whether spin–orbit coupling has inverted the bands.", "With spin–orbit coupling a gap in r²SCAN+rVV10 is usually too narrow, unless the bands are inverted, so it needn't be nearer the real one than the gap without."], "caution": "Some of these results are doubtful; see the notes after them.", "values": {"host_band_gap_eV": 0.77, "stable_charges": [2, 0], "further_charges_may_be_stable": true, "transition_levels": [{"charges": "+2/0", "above_valence_band_eV": 0.68, "below_conduction_band_eV": 0.09}]}, "structure": {"cell": {"a": 6.504}, "sites": [["Mg", "1a", 0, 0, 0], ["Hg", "3c", 0, 0.5, 0.5], ["Te", "4e", 0.2473, 0.2473, 0.2473]], "relaxed_in": "r²SCAN+rVV10", "starting_structure": "a calculated one, made by putting other elements into a structure from the Materials Project or the Crystallography Open Database and relaxing it with the learned potential PET-OMat"}, "ground_state": {"method": "r²SCAN+rVV10", "program": "our DFT code", "energy_above_hull_meV_per_atom": 13, "magnetic_order": "none"}, "notes_on_the_results": {"notes": ["Charges from +2 to 0 were calculated, in a supercell of 48 atoms whose images lie 11.3 Å apart. There, at one mean-value k-point, away from Γ, VASP relaxed eight defect structures with PBEsol, and then, with r²SCAN+rVV10, the best at each charge that the defect held. A relaxation stops, often at its first step in the second functional, once it is predicted to gain under 4 meV more in the first or 8 meV in the second, and that gain is counted. One that runs out of steps may have up to 50 meV left. The size correction (after Kumagai and Oba) uses a static permittivity of 16.8, from our DFT code's perturbation theory with r²SCAN. That functional gives this crystal a direct gap of only 0.40 eV, so the permittivity is a rough one, from a coarse k-mesh that avoids the points of high symmetry.", "VASP then ran HSE06 on three of the defect's structures and on the perfect cell, with the atoms held. Those are the states that were stable in r²SCAN or might become so, and the hybrid hasn't tested any other charge. The valence-band top is the perfect cell's highest level, moved by r²SCAN's step from its k-point to the true top, and the gap of 0.8 eV is HSE06's by our DFT code. These values leave out spin–orbit coupling, which narrows the ground state's gap by 0.24 eV.", "As the Fermi level rises through the gap, the defect's charge goes from +2 to 0. (+2/0) lies 0.68 eV above the valence-band top and 0.09 eV below the conduction-band bottom. It takes more than one electron at once, but there the charge +1 lies 0.08 eV higher by a hydrogen-like estimate, so near that a negative U isn't shown. No negative state was found to be stable in the gap.", "Counting from the valence-band top, the study from r²SCAN+rVV10's energies, in the same gap, has (+2/0) at 0.39 eV.", "At a charge of +2, its nearest Mg (at first 2.79 Å away) moves about 0.65 Å outwards, and its 3 nearest Hg (at first 2.83 Å away) move about 0.7 Å outwards. At a charge of 0, one Hg atom nearby moves 1.8 Å towards the site, and then has 1 Mg at 2.79 Å and 2 Te at 3.38 Å.", "No run was made at a negative charge, since the search stops where PBEsol shows no level of the defect's own for more electrons, so such a state isn't ruled out.", "Another form of this crystal is 1 meV per atom lower, so this one may be unstable to a distortion that this supercell can't hold.", "The remaining notes are on the crystal's structure and ground state.", "In r²SCAN+rVV10, a gap as narrow as this crystal's is often half the real one, or less."]}, "run_times": {"this_property": ["Our DFT code, r²SCAN single point, 2 runs (8 atoms): 5 s (32 k-points) and 10 s (128 k-points) on 4 vCPUs (Intel Xeon 6975P-C).", "Our DFT code, r²SCAN single point with band energies, 3 runs (8 atoms, 5×5×5 k-mesh): from 7 s (bands at 4 k-points) to 26 s (bands at 36 k-points) on 4 vCPUs, summing to 45 s.", "Our DFT code, HSE06 single point with band energies (8 atoms, 54 k-points, bands at 1 k-point): 41 s on 16 vCPUs (AMD EPYC).", "Our DFT code, r²SCAN DFPT permittivity and Born charges with their ground state (8 atoms, 32 k-points): 5.0 min on 4 vCPUs (Intel Xeon 6975P-C).", "Our DFT code, r²SCAN DFPT Γ-point phonons with their ground state (8 atoms, 32 k-points): 13 min on 4 vCPUs (Intel Xeon 6975P-C).", "pydefect, finite-size charge corrections, 10 runs: 2 to 4 s each on 4 vCPUs, summing to 27 s.", "Its runs, timed or not, include those on the perfect crystal, and the semilocal search for the defect's structures."]}}